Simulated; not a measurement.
{"formula": "TaNbAu2", "space_group": "Pmma", "property": "relaxed structure and formation energy", "method": {"name": "r²SCAN", "program": "our DFT code", "known_error": "On alloys and other crystals with few anions or none in our tests, it missed measured formation enthalpies by 0.05 eV per atom and volumes by 1.5% on average. Its competing phases and elements may have used any of our builds. Put on one zero, their energies agreed within 0.13 meV per atom in nine of ten, but about one magnetic run in fifty ended in another state."}, "notes": ["A learned potential took the relaxation's first steps, and DFT finished it. No distortion of lower symmetry was looked for, except any that an order of spins or orbitals brings, so the crystal may be unstable against one.", "The values with spin–orbit coupling rest on a further run, with no atom moved. All the others leave it out. In our tests on six compounds, our DFT code and VASP differed by 0.01 eV per atom on average in the coupling's effect on the formation energy.", "The hull is built from a list of measured and predicted phases of these elements, in the same method. Most of those were relaxed by a learned potential and then loosely by DFT, which in a few left the potential's cell as it was.", "In our tests the cohesive energies of 22 transition metals missed by 0.4 eV per atom on average, and a compound carries its elements' errors in proportion.", "The states at the Fermi level are averaged over about 0.1 eV.", "A label such as Au1 counts that element's sites, in the structure's order.", "The formation energy is relative to bcc Ta, bcc Nb and fcc Au.", "Our list of phases has no other structure of this formula, so none was compared."], "values": {"formation_energy_eV_per_atom": -0.125, "energy_above_hull_meV_per_atom": 50, "cohesive_energy_eV_per_atom": 5.43, "band_gap_eV": 0.0, "states_at_fermi_level_per_eV_per_atom": 0.65, "unenhanced_sommerfeld_coefficient_mJ_per_K2_per_mol_of_atoms": 1.53, "density_g_per_cm3": 15.71, "volume_Å3_per_atom": 17.65, "magnetic_order": "none", "formation_energy_with_spin_orbit_eV_per_atom": -0.141, "band_gap_with_spin_orbit_eV": 0.0, "states_at_fermi_level_with_spin_orbit_per_eV_per_atom": 0.65, "dimensions_of_bonding": 3, "is_polar": false, "nearest_neighbours_Å": {"Ta–Au": 2.83, "Nb–Au": 2.84}, "neighbours": {"Ta": "4 Au (2 at 2.83 and 2 at 3.01 Å), 6 Nb (4 at 2.86 and 2 at 3.10 Å) and 2 Ta at 2.93 Å [cuboctahedron]", "Nb": "4 Au (2 at 2.84 and 2 at 2.99 Å), 6 Ta (4 at 2.86 and 2 at 3.10 Å) and 2 Nb at 2.94 Å [cuboctahedron]", "Au1": "2 Ta at 2.83 Å, 8 Au (4 at 2.86, 2 at 2.96 and 2 at 3.11 Å) and 2 Nb at 2.99 Å [cuboctahedron]", "Au2": "2 Nb at 2.84 Å, 8 Au (4 at 2.86, 2 at 2.93 and 2 at 3.11 Å) and 2 Ta at 3.01 Å [cuboctahedron]"}, "lowest_mixture_of_other_formulas": [{"formula": "Ta2NbAu2", "space_group": "I4/mmm", "share_of_atoms": 0.625, "formation_energy_eV_per_atom": -0.18, "structure_is_from": "OQMD"}, {"formula": "NbAu2", "space_group": "P6/mmm", "share_of_atoms": 0.375, "formation_energy_eV_per_atom": -0.168, "structure_is_from": "the Materials Project"}], "energy_above_that_mixture_meV_per_atom": 50}, "structure": {"cell": {"a": 3.792, "b": 4.278, "c": 8.705}, "sites": [["Ta", "2e", 0.25, 0, 0.1282], ["Nb", "2f", 0.25, 0.5, 0.8708], ["Au", "2e", 0.25, 0, 0.6305], ["Au", "2f", 0.25, 0.5, 0.3714]], "relaxed_in": "r²SCAN", "before_relaxation": {"source": "a calculated one from the Alexandria database", "space_group": "Pmma", "cell": {"a": 3.744, "b": 4.331, "c": 8.895}, "sites": [["Ta", "2e", 0.25, 0, 0.126], ["Nb", "2f", 0.25, 0.5, 0.8738], ["Au", "2e", 0.25, 0, 0.6319], ["Au", "2f", 0.25, 0.5, 0.3704]]}}, "notes_on_the_results": {"notes": ["No lower state came from starting with parallel or opposed spins."]}, "run_times": {"relaxation_and_ground_state": ["The learned potential PET-MAD, first guess at the structure, which DFT may not use (8 atoms): 9 s on 4 vCPUs (Intel Xeon).", "Our DFT code, r²SCAN single point, 9 runs (8 atoms): from 10 s (60 k-points, spin-polarised) to 48 s (216 k-points, spin-polarised, light settings) on 4 vCPUs (Intel Xeon), summing to 3.5 min.", "Our DFT code, r²SCAN single point, 4 runs (16 atoms, spin-polarised, light settings): from 11 s (108 k-points) to 24 s (112 k-points) on 16 vCPUs, summing to 64 s.", "Our DFT code, r²SCAN relaxation, 2 runs (8 atoms): 8 s (252 k-points, 7 steps) and 22 s (648 k-points, 9 steps) on 16 vCPUs.", "Our DFT code, r²SCAN single point with band energies (8 atoms, 336 k-points, bands at 282 k-points): 6 s on 16 vCPUs (AMD EPYC).", "Our DFT code, r²SCAN single point with density of states (8 atoms, 128 k-points, 1,024-point k-mesh for the density of states): 40 s on 4 vCPUs (Intel Xeon).", "Our DFT code, r²SCAN+SOC single point with density of states (8 atoms, 128 k-points, 1,024-point k-mesh for the density of states): 22 s on 16 vCPUs (AMD EPYC).", "Together these used 50 vCPU-minutes."]}}